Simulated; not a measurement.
{"title": "HF splitting its H–F bond, from starts over In and O, on fluorinated bixbyite In₂O₃(111), with 3.4 bridging F per nm²", "sort": "an etchant's dissociation", "process": "chemical etching, by neutral molecules or atoms in a vacuum, with no ions, light or solvent", "equation": "the surface + HF(g) → F (on 1 In) + H (on 1 O)", "notation": "A star marks an atom that is bound to the rest of the solid, a dot a dangling bond, and (g) one molecule or atom in the gas.", "surface": "fluorinated bixbyite In₂O₃(111), with 3.4 bridging F per nm².", "molecules": ["HF, hydrogen fluoride"], "series": [{"series": "A molecule parts over two of the surface's atoms (the proton's relay: none; the surface: fluorinated bixbyite In₂O₃(111), with 3.4 bridging F per nm²; the atoms to which its halves are drawn: In and O)", "what_changes": "the etchant", "here": "HF"}, {"series": "A molecule parts over two of the surface's atoms (the etchant: HF; the proton's relay: none; the atoms to which its halves are drawn: a cation and O)", "what_changes": "the surface and its site", "here": "fluorinated bixbyite In₂O₃(111), with 3.4 bridging F per nm²; In and O"}], "method": {"slab": "The slab was cut from the bulk crystal, with 3 trilayers, of which the lowest is held. Some of the top layer's O were each exchanged for two F, at places that were sought with the learned potential PET-MAD and ranked in r²SCAN+rVV10. Its back has the same ending, which is held too. For this record DFT relaxed all but the 43 held atoms of the slab's 126 (In₄₈O₆₆F₁₂), in a periodic cell of 14.32 by 14.32 Å at 120° (1.78 nm²) that is 25 Å high. The cell's sides and the held atoms' places were set beforehand, with our DFT code, another plane-wave PAW code.", "dft": "Plane-wave PAW DFT in VASP 6.6.1, with a cutoff of 500 eV, the Γ point alone, Gaussian smearing of 0.01 eV and a dipole correction. Each gas is one molecule in a box, at the same cutoff. The PAW datasets are VASP's F_GW_new, H_GW, In_d and O_GW_new, whose projectors are applied in real space on slabs. Structures were converged on r²SCAN+rVV10's own forces, to 0.03 eV/Å unless a doubt says otherwise, by our optimiser, in which a learned potential only chooses the next point. A few later relaxations took BFGS steps instead. Each energy is then a single point from a fresh start, with its total moment held at a whole number. Where a closed shell on a slab had orbitals that polarise easily, or a narrow gap, a start with opposed moments was tried too, and a triplet if that won, if the gap was narrow or, in r²SCAN+rVV10, if one atom had filled and empty levels close together. A molecule with a small gap was tried at other total moments. Other methods began from r²SCAN+rVV10's moments, and on a slab kept an open shell's total. The lowest state is given, and that search can miss a lower one. The values in HSE06-D3(BJ), rev-vdW-DF2 and RPBE are such single points on r²SCAN+rVV10's structures, and not those methods' own minima or saddles. RPBE has no dispersion term, so can put a state that dispersion binds, as it does a large adsorbed molecule, far too high. Short launches in RPBE start each run, seed its spins, and print the charges of r²SCAN+rVV10's orbitals, which they then hold still. Their energies and forces, of which VASP can warn, aren't used. HSE06's exact exchange is on VASP's coarser grid (PRECFOCK = Fast), which by an estimate puts about 1% of such cases off by 0.02 to 0.05 eV, or over 10% of a small value.", "search": "Paths were searched with the potential PET-MAD (PET-MAD-S 1.6, learned from r²SCAN without spin), with D3(BJ) added. From 5 choices of reacting atoms it relaxed 102 poses with the bonds half made, tried to climb from 11 of them to saddles, and drove the bonds from 10 other starts, and found 11 paths, repeats included. The choices were of these sorts: over two bonded atoms; over two atoms that aren't bonded. One of the lowest paths was then tried in DFT. A lower path, or another reaction altogether, may exist. Any barrier between the gas and the path's start wasn't searched for in DFT. Beside those counts, a second search from 26 new starts, with another learned potential, offered DFT two further paths.", "zero_point_terms": "They are harmonic, from the vibrations of 10 atoms at and around the reacting bonds, with all the others held. DFT's are from central differences of 0.03 Å, which soften the turning of an X–H, so that a free H₂'s or HF's reads up to about 200i cm⁻¹. "}, "known_errors": ["This sort of step hasn't been checked against measurements. Where 17 saddles from the same search were set against experiments, mostly for small molecules on silicon and metals, r²SCAN+rVV10's energy from the gas was off by 0.38 eV on average (70% of their mean size), and too low in 16. These checks, and any counts of repeated searches, are from calculations in our DFT code, another code. The quickest 26 of 28 steps that were searched afresh in both codes had the same sort of outcome, though in one a search found only a part of the path. Their r²SCAN+rVV10 barriers and other energies differed by a mean 0.018 eV (under 2%), and by at most 0.05 eV but for two reaction energies (0.13 and 0.28 eV), whose searches probably found different products. The other 2 weren't compared.", "In a random 44 steps with a whole barrier, a harder search from another seed moved that by a mean 0.04 eV (3%), and lowered no highest saddle by over 0.05 eV, but in two it found only a barrier 0.3 or 0.5 eV (5 or 48%) higher. Of eight with a partial or stray path, it lowered one by 1.05 eV (75% of those barriers' mean). Of 11 with no barrier, it gave a saddle in one. ", "Energies are electronic ones, extrapolated to no smearing, with no zero-point, thermal or entropy terms and no spin–orbit coupling. They hold for this slab and coverage, and the slab's size wasn't varied for this case."], "reacting_bonds": {"mechanism_searched": "The molecule's F is drawn towards In, but may end elsewhere. Its H is drawn towards O, but may end elsewhere.", "site_and_mechanism": "over two bonded atoms", "bonds_to_break": ["F127–H128"], "pairs_that_the_search_drew_together": ["In96–F127", "O112–H128"]}, "outcome": "No barrier was found along this path. DFT followed it downhill to the reacted state. It starts 0.22 eV below the reactants apart, with the gas's nearest atom 2.4 Å from one of the surface's. The gas can also stay whole, as the adsorbed complex, and the barrier from that is unknown.", "values": [{"quantity": "barrier from the path's start to its end", "definition": "No saddle was found, in r²SCAN+rVV10. The other methods didn't test that.", "eV": {"r²SCAN+rVV10": 0.0}}, {"quantity": "adsorption energy", "definition": "The energy of the adsorbed complex less that of the reactants apart. It's negative where the gas binds, before it reacts. Only places near the reacting sites were searched.", "eV": {"r²SCAN+rVV10": -1.12, "HSE06-D3(BJ)": -1.07, "rev-vdW-DF2": -0.94, "RPBE": -0.55}, "agreement": "The slab's 3 methods with dispersion agree on the sign, and span 0.18 eV, or 16% of r²SCAN+rVV10's value. RPBE, without dispersion, has the same sign as r²SCAN+rVV10.", "zero_point_term_to_add_eV": {"r²SCAN+rVV10": 0.06}}, {"quantity": "reaction energy", "definition": "The energy of the path's end less that of the reactants apart. It's negative where the step releases energy. The product is the minimum in which this path ends, and may not be the lowest.", "eV": {"r²SCAN+rVV10": -1.17, "HSE06-D3(BJ)": -1.08, "rev-vdW-DF2": -0.93, "RPBE": -0.57}, "agreement": "The slab's 3 methods with dispersion agree on the sign, and span 0.24 eV, or 21% of r²SCAN+rVV10's value. RPBE, without dispersion, has the same sign as r²SCAN+rVV10.", "zero_point_term_to_add_eV": {"r²SCAN+rVV10": 0.11}}, {"quantity": "reaction energy to the lowest product found", "definition": "The energy of the same bond's splitting, to the lowest product found, which a separate search for this surface's adsorbed forms had reached, and DFT relaxed again here. No path to that product was calculated. This case's series take this value. In it In96 is bonded to O95, O112, O93, O73, O90 and F127; O118 is bonded to H128, In108, In100 and In111; F127 is bonded to In97, In98 and In96; H128 is bonded to O118.", "eV": {"r²SCAN+rVV10": -1.33, "HSE06-D3(BJ)": -1.12, "rev-vdW-DF2": -1.09, "RPBE": -0.7}, "agreement": "The slab's 3 methods with dispersion agree on the sign, and span 0.24 eV, or 18% of r²SCAN+rVV10's value. RPBE, without dispersion, has the same sign as r²SCAN+rVV10."}], "states": {"about": "All of these are r²SCAN+rVV10's, unless a key names another method. An atom's number is its place in the cell, and a bonded neighbour is any atom within about 1.3 times the sum of the covalent radii, which at a saddle can be a mere contact. Energies count from the surface before the step, with any arriving gas far away. Stiff vibrations are the harmonic ones above 1300 cm⁻¹, of the atoms around the reacting bonds alone. A slab's gap and edges are those of the whole thin slab at its k-points, surface states and underside included, so they aren't the material's own. Where a molecule has no bound empty level, its LUMO is a state of its box. The dipole is the whole cell's, and is positive where its positive end is on top. Bader's charges are from VASP's smooth valence density, in basins that critic2 found, and in tests lay up to 0.23 e from those of our DFT code (about 6% of Si's, and 10% of H's). ", "in_order": [{"state": "the surface before the step", "is": "a minimum", "bonded_neighbours_Å": {"In96": "O95 2.07, O112 2.09, O73 2.21, O93 2.21, O90 2.24", "O112": "In96 2.09, In100 2.13, In103 2.15"}, "bader_charges_e": {"In96": 1.88, "O112": -1.21}, "gap_eV": {"r²SCAN+rVV10": 1.73, "HSE06-D3(BJ)": 2.7}, "band_edges_from_the_vacuum_eV": {"r²SCAN+rVV10": {"highest_filled": -7.26, "lowest_empty": -5.52}, "HSE06-D3(BJ)": {"highest_filled": -7.98, "lowest_empty": -5.27}}, "dipole_e_Å": -0.01}, {"state": "the arriving gas", "is": "a molecule of HF", "lengths_Å": {"F127–H128": 0.92}, "stiff_vibrations_per_cm": [4055], "bonded_neighbours_Å": {"F127": "H128 0.92", "H128": "F127 0.92"}, "bader_charges_e": {"F127": -0.77, "H128": 0.77}, "homo_lumo_gap_eV": {"r²SCAN+rVV10": 9.72, "HSE06-D3(BJ)": 10.73}}, {"state": "the adsorbed complex", "is": "a minimum off the path, the lowest that was found with the gas whole, which may lie at another site", "energy_eV": -1.12, "lengths_Å": {"F127–H128": 1.09, "F127–In98": 2.2, "H128–F124": 1.2}, "stiff_vibrations_per_cm": [1686], "bonded_neighbours_Å": {"In98": "O114 2.11, O93 2.13, O94 2.21, O74 2.26, O91 2.27, F127 2.20", "F124": "H128 1.20, In110 2.15", "F127": "H128 1.09, In98 2.20", "H128": "F127 1.09, F124 1.20"}, "bader_charges_e": {"In98": 1.96, "F124": -0.77, "F127": -0.78, "H128": 0.75, "sum over the atoms from the gas": -0.03}, "gap_eV": {"r²SCAN+rVV10": 1.73, "HSE06-D3(BJ)": 2.7}, "dipole_e_Å": -0.13, "other_bonds_since_the_reactants": "In98–F127 and F124–H128 formed, and In103–F124 parted"}, {"state": "the path's start", "is": "no minimum, but the point from which DFT's free relaxation began, as the potential's search placed it", "energy_eV": -0.22, "lengths_Å": {"F127–H128": 0.93, "In96–F127": 3.89, "O112–H128": 2.43}}, {"state": "the path's end", "is": "a minimum", "energy_eV": -1.17, "lengths_Å": {"F127–H128": 1.81, "In96–F127": 2.02, "O112–H128": 0.99}, "stiff_vibrations_per_cm": [3407], "bonded_neighbours_Å": {"In96": "F127 2.02, O95 2.08, O93 2.23, O90 2.24, O73 2.26, O112 2.37", "O112": "H128 0.99, In103 2.18, In100 2.20, In96 2.37", "F127": "In96 2.02", "H128": "O112 0.99"}, "bader_charges_e": {"In96": 1.97, "O112": -1.32, "F127": -0.75, "H128": 0.69, "sum over the atoms from the gas": -0.06}, "gap_eV": {"r²SCAN+rVV10": 1.73, "HSE06-D3(BJ)": 2.7}, "dipole_e_Å": -0.22}]}, "structures": {"about": "Positions in Å of the reacting groups and the atoms that hold them, with the vacuum along +z. The minima and saddles are r²SCAN+rVV10's. The slab is periodic in its plane, so two bonded atoms may be printed a cell apart.", "the path's start": "O73 -0.29 6.25 10.82; O90 0.25 3.94 12.54; O93 -1.87 7.62 12.86; O95 1.50 6.97 12.85; In96 -0.34 6.03 13.03; In100 -1.71 3.06 13.13; In103 -3.67 6.35 13.37; O112 -1.99 5.06 13.89; F127 -1.00 5.78 16.86; H128 -1.50 5.28 16.26", "the path's end": "O73 -0.30 6.25 10.86; O90 0.20 3.97 12.61; O93 -1.92 7.59 12.84; O95 1.58 6.99 12.75; In96 -0.27 6.11 13.11; In100 -1.69 2.98 13.10; In103 -3.77 6.42 13.31; O112 -2.22 4.97 13.83; F127 -0.41 6.21 15.12; H128 -1.85 5.18 14.72"}, "run_times": ["search for the step's paths with the learned potential PET-MAD and D3(BJ) (128 atoms): 1,344 s on 16 vCPUs (AMD EPYC).", "starts for a second search with the learned potential PET-MAD and D3(BJ) (128 atoms): 344 s on 8 vCPUs (AMD EPYC).", "searches for saddles and their ends with a learned potential, and not DFT (128 atoms): 36 s on one shared H100.", "single points on a second search's paths with the learned potential PET-MAD and D3(BJ) (128 atoms): 111 s on 4 vCPUs (AMD EPYC).", "r²SCAN+rVV10 relaxation in VASP, with the learned potential PET-MAD choosing the steps, 5 runs (126 to 128 atoms): 810 to 3,689 s each on 32 vCPUs (AMD EPYC, Intel Xeon).", "r²SCAN+rVV10 single point in VASP, after a rough start in RPBE, 8 runs (126 to 128 atoms): 490 to 960 s each on 32 vCPUs (AMD EPYC, Intel Xeon).", "r²SCAN+rVV10 relaxation of a molecule in VASP, with the learned potential PET-MAD choosing the steps (2 atoms): 112 s on 8 vCPUs (AMD EPYC).", "r²SCAN+rVV10 single point of a molecule in VASP, after a rough start in RPBE (2 atoms): 94 s on 8 vCPUs (AMD EPYC).", "r²SCAN+rVV10 search for saddles and their ends in VASP, with the learned potential PET-MAD choosing the steps (128 atoms): 3,845 s on 32 vCPUs (AMD EPYC).", "search for the lowest product with the learned potential PET-MAD and D3(BJ) (128 atoms): 197 s on 16 vCPUs (Intel Xeon).", "r²SCAN+rVV10 relaxation in VASP, by BFGS steps (128 atoms): 2,976 s on 32 vCPUs (Intel Xeon).", "rev-vdW-DF2 single point in VASP, after a rough start in RPBE, 4 runs (126 to 128 atoms): 594 to 769 s each on 16 vCPUs (AMD EPYC).", "RPBE single point in VASP, after a rough start in RPBE, 4 runs (126 to 128 atoms): 445 to 688 s each on 16 vCPUs (AMD EPYC, Intel Xeon).", "HSE06-D3(BJ) single point in VASP, after a rough start in RPBE, 4 runs (126 to 128 atoms): 1,153 to 2,432 s each on 32 vCPUs (AMD EPYC, Intel Xeon).", "rev-vdW-DF2 single point of a molecule in VASP, after a rough start in RPBE (2 atoms): 34 s on 8 vCPUs (AMD EPYC).", "RPBE single point of a molecule in VASP, after a rough start in RPBE (2 atoms): 20 s on 8 vCPUs (AMD EPYC).", "HSE06-D3(BJ) single point of a molecule in VASP, after a rough start in RPBE (2 atoms): 30 s on 8 vCPUs (AMD EPYC).", "r²SCAN+rVV10 force constants by finite differences in VASP, 3 runs (126 to 128 atoms): 7,755 to 12,669 s each on 32 vCPUs (AMD EPYC, Intel Xeon).", "r²SCAN+rVV10 force constants by finite differences in VASP (2 atoms): 263 s on 8 vCPUs (AMD EPYC)."]}